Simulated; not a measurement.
{"formula": "KLiNpSe3", "space_group": "P2_1/m", "property": "effective masses", "method": {"name": "r²SCAN+rVV10 without spin–orbit coupling or phonons, as the bare bands' conductivity masses, averaged over each edge's carriers at 300 K", "program": "The DFT code and BoltzTraP2 26.3.1", "known_error": "We have no test on magnets or on bands as narrow as its electrons', whose masses depend strongly on the functional, and whose real carriers often hop as small polarons."}, "notes": ["A carrier's mass is the harmonic mean over directions.", "The distance to the next band is the least at one k-point, among the states within 0.1 eV of the edge.", "The moments are held in their order, which a real crystal may have lost at 300 K. Another order, even of nearly the same energy, can halve or double a heavy mass.", "Values are capped at 50 mₑ. A heavier mass is only rough, and the interpolation's noise can make it far too light.", "In reality an actinide's 5f bands are much changed by spin–orbit coupling and by correlation, which are left out, so the figures for any edge that is made of them are only a rough guide.", "Coordinates of k are in the reciprocal axes of the conventional cell.", "The remaining notes are on the crystal's structure and ground state.", "A partly filled 5f shell has several states in r²SCAN, and a calculation can end in one that is up to 0.1 eV per atom above the lowest, with another gap and another ranking of the magnetic orders.", "The ground state's moments on neptunium are the spins alone, without the orbital moments that spin–orbit coupling brings. The real moments on neptunium, and their order, may be quite different, or they may vanish.", "r²SCAN puts the filled 5f levels of neptunium too high and the empty ones too low, so the real gap may be much wider than r²SCAN's.", "With spin–orbit coupling a gap in r²SCAN+rVV10 is usually too narrow, so it needn't be nearer the real one than the gap without.", "r²SCAN+rVV10 can choose the wrong magnetic order, or give one to a crystal that really has none."], "caution": "Some of these results are doubtful; see the notes after them.", "values": {"electron_mass_mₑ": 15, "electron_masses_by_direction_mₑ": {"along b": 5.5, "along [101]": "over 50", "at 4° from [10−1]": "over 50"}, "electron_density_of_states_mass_mₑ": 17, "effective_density_of_conduction_states_at_300_K_per_cm3": 1.7e+21, "conduction_bottom_at": "near k = (0.06, 0.37, −0.06)", "distance_to_the_next_conduction_band_of_its_spin_eV": 0.05, "hole_mass_mₑ": 2.9, "hole_masses_by_direction_mₑ": {"along [101]": 1.7, "along b": 2.6, "along [10−1]": 19}, "hole_density_of_states_mass_mₑ": 3.4, "effective_density_of_valence_states_at_300_K_per_cm3": 1.5e+20, "valence_top_at": "zone-boundary point k = (0.5, 0.5, 0)", "distance_to_the_next_valence_band_of_its_spin_eV": 0.05}, "structure": {"cell": {"a": 8.877, "b": 4.228, "c": 9.296, "beta": 105.19}, "sites": [["K", "2e", 0.2033, 0.25, 0.2518], ["Li", "2e", 0.0794, 0.25, 0.591], ["Np", "2e", 0.6797, 0.25, 0.157], ["Se", "2e", 0.1181, 0.25, 0.8703], ["Se", "2e", 0.5406, 0.25, 0.8406], ["Se", "2e", 0.7886, 0.25, 0.4617]], "relaxed_in": "r²SCAN+rVV10", "starting_structure": "a calculated one from the Alexandria database"}, "ground_state": {"method": "r²SCAN+rVV10", "program": "dft", "energy_above_hull_meV_per_atom": 25, "magnetic_order": "antiferromagnetic"}, "notes_on_the_results": {"notes": ["Electrons, whose edge lies at a point near k = (0.06, 0.37, −0.06): 5.51 mₑ along b, 64 along [101] and 1200 at 4° from [10−1], with a harmonic mean of 15.2. Their density-of-states mass, with all bands and valleys, is 16.7 mₑ. At the edge's own wavevector, the next band of its spin lies 0.13 eV higher. Among the states within 0.1 eV of the edge, that vertical distance falls to about 0.05 eV.", "HSE06 puts the conduction bottom at zone-boundary point k = (0.5, 0.5, −0.5), so the electrons' masses may differ from these.", "HSE06 puts the valence top near k = (0.33, 0.2, 0.17), so the holes' masses may differ from these.", "The gap of these bands, 1.09 eV, is well under HSE06's, 2.17, so their edges may be other states than the real ones, or have other shapes.", "The remaining notes are on the crystal's structure and ground state.", "The crystal lies 25 meV per atom above another structure of this formula, one from OQMD in space group Cmcm."]}, "run_times": {"this_property": ["r²SCAN+rVV10 single point with band energies, 6 runs (12 atoms, 120 k-points, spin-polarised): from 3.4 min (bands at 1 k-point) to 5.7 min (bands at 320 k-points) on 16 vCPUs (AMD EPYC), summing to 26 min.", "BoltzTraP2, band interpolation and Boltzmann transport (12 atoms, 12 bands, 438 irreducible k-points): 8 s on 4 vCPUs (Intel Xeon).", "Together these used 6.9 vCPU-hours."]}}